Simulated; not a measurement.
{"step": "CHCHCHCCH* → CHCHCH* + CHC*", "face": "NiSi₂(111)", "about": "Part of a network of reactions for the thermal atomic layer deposition of NiSi2 on itself. The slab was cut from the crystal at rev-vdW-DF2's lattice (a = 5.437 Å), and is 10.9 Å thick, with its lowest 50% of atoms held and Si outermost. In rev-vdW-DF2 it had the lowest surface energy of 18 endings of 9 low-index faces that aren't polar, each in its smallest cell, at chemical potentials midway between those of the film's equilibria with its two neighbouring solids. In rev-vdW-DF2's tests of this slab with Cl, CO and an adatom, a finer k-mesh than the energies' moved an energy of adsorption by up to 0.02 eV (2.5%), a wider cell (where the site was the same) by 0.009 eV (1.1%), and more held layers by 0.01 eV (1.2%), where the percentages are of those energies' mean size.", "method": "Plane-wave PAW DFT in our DFT code. rev-vdW-DF2 made the structures and vibrations, from starts that learned potentials proposed, and r²SCAN+rVV10, optB88-vdW and RPBE are single points on those structures. optB88-vdW is close kin to rev-vdW-DF2, so their agreement shows little, and RPBE has no dispersion, so it binds large fragments too weakly. A star marks what is adsorbed. Each fragment is alone in its cell on a clean face, where a film that grows is crowded and rough. Energies are electronic, with no zero-point energy unless they say so. The slab is Ni36Si72, with its lowest 54 atoms held, in a cell of 1.15 nm² by 27.5 Å, with a dipole correction. Its k-mesh is 2×2 shifted for structures and 3×3 shifted for energies, which are extrapolated from a Gaussian smearing of 0.2 eV. Each energy had a search for lower electronic states. rev-vdW-DF2's also tested for a magnet, and the other methods have spin only where it found one. Wavenumbers are with the slab held still, so by the reduced mass the stretch of a bond to one of its atoms is too low, by up to about half where that atom is much the lighter. Reactants and products are each at their lowest found, and apart, from runs that aren't among those timed here. Atoms count as bonded within 1.22 times the sum of their covalent radii plus 0.1 Å, and hollows of different stacking aren't told apart.", "search": "The learned potential PET-MAD began 18 scans and 40 guesses with the bonds half made, and refined the lowest, which it also tried at 24 other places. Another learned potential climbed from 32 copies of the lowest tops. DFT tried 4 of the lowest paths, and a lower one may exist. Moves between sites and conformers are taken to be faster than the step. One calculator jumped between all these structures, which is the likely cause of any warning on its trajectory's energy.", "known_errors": ["Against 15 barriers of small molecules on Ru, Rh, Ir and NiAl, derived from measurements (three are those of functionals that match molecular beams, one of them RPBE), the mean absolute error was 0.41 eV (46% of the mean size) in rev-vdW-DF2, 0.50 (55%) in r²SCAN+rVV10, 0.35 (39%) in optB88-vdW and 0.16 (18%) in RPBE. On average rev-vdW-DF2 put the 7 from the gas 0.56 eV (77%) too low, the 5 splittings on the surface 0.29 eV (31%) too low and the 3 recombinations 0.28 eV (22%) too high. In rev-vdW-DF2, 29 differences between them of over 0.2 eV (0.87 on average) were 58% off, and 86% had the right sign. So rev-vdW-DF2 missed our pass mark (0.2 eV and 25%, with differences under 50% off and 85% right in sign). RPBE met it. Trends between faces are barely tested. No measured case had a halogen, a precursor or a large ligand, or was on Mo or a silicide.", "A random 162 steps were searched again on PET-MAD alone, about three times as hard and from another seed. In rev-vdW-DF2 its top was over 0.1 eV lower (about 14% of a typical barrier) in 24, and that much higher in 11. Only 10 of the lower ones were converged saddles that lead to the products, and those were at most 0.5 eV lower.", "As a test of the program alone, VASP made r²SCAN+rVV10 single points on the same structures for 1099 steps of smaller fragments without spin. Its barriers differed from our DFT code's by a mean 0.004 eV (0.6% of their mean size), and by at most 0.03."], "outcome": "The top is a saddle that was converged on DFT's forces, with a negative curvature along its mode. DFT relaxations from its two sides gave the structures before and after it. Those could stop at 0.05 eV/Å, so either may be a shelf and no true minimum.", "top_above_the_reactants_eV": {"rev-vdW-DF2": 1.3, "r²SCAN+rVV10": 1.34, "optB88-vdW": 1.21, "RPBE": 1.17, "range": "0.17 eV, 14% of their mean size (0.13 eV without RPBE)"}, "reaction_energy_eV": {"rev-vdW-DF2": 0.75, "r²SCAN+rVV10": 0.73, "optB88-vdW": 0.71, "RPBE": 0.63, "range": "0.12 eV, 17% of their mean size (0.04 eV without RPBE)", "signs": "agree"}, "rates": {"about": "By transition-state theory, at kT/h over the highest in free energy of the top and the two sides, with no tunnelling, diffusion or count of equivalent paths. Where two fragments meet, a constant is per site, and is to be multiplied by both coverages. The adsorbate's atoms vibrate harmonically on a rigid slab, with imaginary modes and those under 50 cm⁻¹ raised to that, which understates the entropy of what is loosely bound.", "°C": [200, 300, 400], "forward": {"rev-vdW-DF2_zero_point_change_to_the_top_eV": -0.11, "rev-vdW-DF2_prefactor_over_the_top_at_300_°C_per_s": "2.3e+13", "log10_rate_constant_per_s": {"rev-vdW-DF2": [0.6, 2.9, 4.5], "r²SCAN+rVV10": [0.2, 2.5, 4.2], "optB88-vdW": [1.5, 3.7, 5.2], "RPBE": [2.0, 4.0, 5.5], "range": [1.8, 1.5, 1.3], "range_without_RPBE": [1.3, 1.2, 1.0]}}, "backward": {"rev-vdW-DF2_zero_point_change_to_the_top_eV": -0.03, "rev-vdW-DF2_prefactor_over_the_top_at_300_°C_per_s": "8.8e+12", "log10_rate_constant_per_s": {"rev-vdW-DF2": [7.4, 8.4, 9.1], "r²SCAN+rVV10": [6.7, 7.9, 8.6], "optB88-vdW": [7.8, 8.8, 9.4], "RPBE": [7.4, 8.4, 9.1], "range": [1.1, 0.9, 0.8], "range_without_RPBE": [1.1, 0.9, 0.8]}}}, "in_rev-vdW-DF2": {"apart": {"CHCHCHCCH*": "C to 1 Ni and 1 Si (×3)", "CHCHCH*": "C to 1 Si; C to 1 Ni and 1 Si", "CHC*": "C to 1 Ni and 1 Si; C to 1 Si"}, "along_the_path": {"before": {"eV_against_the_top_on_the_structures_mesh": -1.28, "parting_C3–C4_Å": 1.54, "bonded": "C to 1 Ni and 1 Si (×2); C to 1 Si (×2)"}, "top": {"eV_against_the_top_on_the_structures_mesh": 0.0, "parting_C3–C4_Å": 2.31, "bonded": "C to 1 Si (×3); C to 1 Ni and 1 Si"}, "after": {"eV_against_the_top_on_the_structures_mesh": -0.16, "parting_C3–C4_Å": 3.05, "bonded": "C to 1 Si (×3); C to 1 Ni and 1 Si"}}, "at_the_top": {"bonds_to_the_slab_Å": {"C1–Si(s)": [1.87], "C3–Si(s)": [1.88], "C3–Ni(s)": [2.03], "C4–Si(s)": [1.89], "C8–Si(s)": [1.85]}, "own_bonds_Å": {"C1–H2": 1.1, "C1–C3": 1.36, "C4–H5": 1.09, "C4–C6": 1.42, "C6–H7": 1.1, "C6–C8": 1.39, "C8–H9": 1.1}, "bader_charge_e": -2.87, "bader_charges_e": {"C1": -0.7, "H2": 0.06, "C3": -0.85, "C4": -0.71, "H5": 0.04, "C6": 0.01, "H7": 0.02, "C8": -0.77, "H9": 0.03}, "work_function_eV": {"clean": 4.74, "with_it": 4.44}, "d_band_centre_of_the_bonded_atoms_when_clean_eV": -2.67, "largest_move_of_a_slab_atom_Å": 0.2, "wavenumbers_cm-1": "310i 95 174 220 286 370 394 423 455 541 582 610 645 675 785 930 1032 1046 1161 1255 1314 1336 1415 2984 3021 3030 3041", "structure_Å": "C1 0.00 0.00 1.57; H2 0.33 -0.02 2.62; C3 -1.00 0.75 1.02; C4 -3.05 -0.01 1.76; H5 -2.54 -0.67 2.47; C6 -3.78 1.05 2.35; H7 -3.65 1.12 3.44; C8 -4.58 2.05 1.81; H9 -4.99 2.77 2.52; Si(s) 0.67 -0.87 0.06; Ni(s) -1.25 0.21 -0.92; Si(s) -1.20 2.39 0.13; Si(s) -3.21 -0.76 0.03; Si(s) -5.04 2.34 0.04"}}, "run_times": ["a search for a fragment's poses with the learned potential PET-MAD (117 atoms): 622 s on 16 vCPUs (AMD EPYC).", "a search for a step's saddles with the learned potential PET-MAD (117 atoms): 1,575 s on 16 vCPUs (AMD EPYC).", "rev-vdW-DF2 search for a saddle and its ends in our DFT code, with the learned potential PET-MAD choosing the steps, 2 runs (117 atoms): 340 to 797 s each on 16 vCPUs (AMD EPYC).", "rev-vdW-DF2 relaxation of a slab in our DFT code (108 atoms): 33 s on 16 vCPUs (AMD EPYC).", "rev-vdW-DF2 single point on a slab in our DFT code, with a search for lower electronic states, 3 runs (108 to 117 atoms): 26 to 338 s each on 16 vCPUs (AMD EPYC).", "r²SCAN+rVV10 single point on a slab in our DFT code, with a search for lower electronic states, 2 runs (108 to 117 atoms): 128 to 201 s each on 16 vCPUs (AMD EPYC).", "optB88-vdW single point on a slab in our DFT code, with a search for lower electronic states, 2 runs (108 to 117 atoms): 47 to 58 s each on 16 vCPUs (AMD EPYC).", "RPBE single point on a slab in our DFT code, with a search for lower electronic states, 2 runs (108 to 117 atoms): 44 to 45 s each on 16 vCPUs (AMD EPYC).", "searches for saddles and their ends with a learned potential, and not DFT (117 atoms): 19 s on one shared H100.", "rev-vdW-DF2 force constants of an adsorbate by finite differences in our DFT code, 2 runs (117 atoms): 342 to 580 s each on 16 vCPUs (AMD EPYC)."]}